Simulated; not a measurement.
{"formula": "RhAsTe", "space_group": "P2_13", "property": "infrared spectrum", "method": {"name": "r²SCAN, from the harmonic vibrations at Γ and the Born charges", "program": "dft", "known_error": "In our tests of r²SCAN on 200 measured infrared and Raman lines of 41 crystals, half of the frequencies were within 1.6% and nine in ten within 7%, soft ones worst, but no intensity was compared with a measurement."}, "notes": ["By symmetry, the optical modes are 3A + 3E, seen in Raman spectra alone; and 8T, seen in both Raman and infrared spectra.", "Only a few kinds of bond are examined in naming a mode's motion, so it may also stretch others.", "The lines are at their harmonic, transverse frequencies. Stability away from Γ wasn't calculated. Intensities are areas, averaged over directions and for a mole of the formula as it's written. A relative one has the largest as 100, and is null where symmetry forbids the line. Only the main shares of the kinetic energy are given.", "The values leave out spin–orbit coupling."], "caution": "The crystal's structure or ground state is in some doubt; see the notes after the results.", "values": {"infrared_active_lines": 8, "strongest_line_cm-1": 245, "its_intensity_km_per_mol": 685, "total_intensity_km_per_mol": 840, "highest_polar_longitudinal_frequency_cm-1": 264, "lines": [{"frequency_cm-1": 105, "symmetry": "A", "relative_intensity": null, "raman_active": true, "kinetic_energy": "Te 62%, As 21%, Rh 17%"}, {"frequency_cm-1": 110, "symmetry": "T", "relative_intensity": 3, "raman_active": true, "kinetic_energy": "Te 51%, Rh 26%, As 23%"}, {"frequency_cm-1": 126, "symmetry": "E", "relative_intensity": null, "raman_active": true, "kinetic_energy": "Te 58%, Rh 32%"}, {"frequency_cm-1": 160, "symmetry": "T", "relative_intensity": 7, "raman_active": true, "kinetic_energy": "Te 86%"}, {"frequency_cm-1": 173, "symmetry": "E", "relative_intensity": null, "raman_active": true, "kinetic_energy": "As 58%, Te 31%"}, {"frequency_cm-1": 178, "symmetry": "T", "relative_intensity": 8, "raman_active": true, "kinetic_energy": "As 42%, Rh 36%, Te 22%"}, {"frequency_cm-1": 185, "symmetry": "A", "relative_intensity": null, "raman_active": true, "kinetic_energy": "Rh 82%, Te 17%"}, {"frequency_cm-1": 190, "symmetry": "T", "relative_intensity": 1, "raman_active": true, "kinetic_energy": "Rh 65%, Te 21%"}, {"frequency_cm-1": 206, "symmetry": "T", "relative_intensity": 0, "raman_active": true, "kinetic_energy": "Rh 39%, Te 38%, As 22%"}, {"frequency_cm-1": 217, "symmetry": "T", "relative_intensity": 0, "raman_active": true, "kinetic_energy": "As 60%, Rh 31%", "motion": "stretches Rh–As"}, {"frequency_cm-1": 221, "symmetry": "A", "relative_intensity": null, "raman_active": true, "kinetic_energy": "As 77%, Te 22%", "motion": "stretches As–Te"}, {"frequency_cm-1": 226, "symmetry": "E", "relative_intensity": null, "raman_active": true, "kinetic_energy": "Rh 56%, As 33%", "motion": "stretches Rh–As"}, {"frequency_cm-1": 238, "symmetry": "T", "relative_intensity": 4, "raman_active": true, "kinetic_energy": "As 67%, Te 21%", "motion": "stretches As–Te"}, {"frequency_cm-1": 245, "symmetry": "T", "relative_intensity": 100, "raman_active": true, "kinetic_energy": "Rh 48%, As 42%", "motion": "stretches Rh–As"}]}, "structure": {"cell": {"a": 6.204}, "sites": [["Rh", "4a", 0.2608, 0.2608, 0.2608], ["As", "4a", 0.8721, 0.8721, 0.8721], ["Te", "4a", 0.6281, 0.6281, 0.6281]], "relaxed_in": "r²SCAN", "starting_structure": "a calculated one from the Alexandria database"}, "ground_state": {"method": "r²SCAN", "program": "dft", "energy_above_hull_meV_per_atom": 8, "magnetic_order": "none"}, "notes_on_the_results": {"notes": ["The Born charges, as means over directions and each element's atoms, are −4.07 for Rh, 2.59 for As and 1.48 for Te. A line's dipole needn't follow from the mean Born charges, since their principal values run from −5.70 to −3.26 for Rh and from 1.25 to 1.95 for Te. A flat surface's strongest phonon polariton, at which the permittivity is −1, lies at 263 cm⁻¹.", "The remaining notes are on the crystal's structure and ground state.", "The crystal lies 8 meV per atom above another structure of this formula, one built by analogy in space group Pbca.", "Without spin–orbit coupling, a narrow gap in r²SCAN of a compound of Sb, Te, Hg or Tl can be too wide as well as too narrow."]}, "run_times": {"this_property": ["r²SCAN DFPT Γ-point phonons, permittivity and Born charges with their ground state (12 atoms, 5×5×5 k-mesh, further k-points of its own for the field's response): 92 s on 16 vCPUs (Intel Xeon)."]}}